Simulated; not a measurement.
{"formula": "La2YAlO", "space_group": "P4/mmm", "property": "orbital make-up of the electronic states", "method": {"name": "r²SCAN, with Löwdin's projections of the states", "program": "our DFT code", "known_error": "In our tests on 61 crystals, our DFT code and VASP agreed within 0.05 eV on a centre and 1 point on a share nine times in ten, but another choice of orbitals often changes a share by 10 to 60% of itself, and typically moves a centre by 0.1 eV, or by 0.3 for an early metal's d and 0.7 for a metal's p."}, "notes": ["Our DFT code projects the states on free atoms' orbitals, made orthogonal by Löwdin's method, and our own script averages over energy, so counts and shares are approximate.", "A shell's centre is the mean energy of the middle 80% of its filled states, over all its element's atoms, and its marks are the means around their 10% and 90% points. Its count includes its share of the bonds, so a formally empty shell has one too.", "What a shell has below the lowest energy that is counted, as in the 2s bands of N, O and F, is left out, so its count can be short.", "Energies are from the Fermi level, and states are counted down to −12 eV. A shell may have gaps between its marks, so its centre is a mean and needn't be a level. Weight in a distant band can pull a mark far out, and the centre too.", "Densities of states are of both spins, and are converged to about 5%, except beside narrow peaks and in dips. Those at the Fermi level are averaged over about 0.1 eV, so beside a steep edge they take in its tail.", "The rest of the states lies in shells that aren't named, such as most elements' outer s, or in no orbital, as between the atoms. Most metals' empty p shells aren't projected on, so their neighbours' counts and shares take in part of that weight.", "The d shells of La and Y are wide enough to take in part of the neighbours' states, so their weight in the filled states and at the Fermi level can be too high.", "The f shell of La is empty in the free atom, so its count is mixed in from other states, and its weight in the filled states and at the Fermi level depends much on the projection."], "structure": {"cell": {"a": 5.06, "c": 4.717}, "sites": [["La", "2e", 0, 0.5, 0.5], ["Y", "1a", 0, 0, 0], ["Al", "1c", 0.5, 0.5, 0], ["O", "1b", 0, 0, 0.5]], "relaxed_in": "r²SCAN", "starting_structure": "a calculated one from the Alexandria database"}, "values": {"filled_shells": {"La 5d": {"electrons_per_atom": 2.1, "centre_eV": -1.83, "lower_mark_eV": -5.7, "upper_mark_eV": -0.3}, "La 4f": {"electrons_per_atom": 0.1, "centre_eV": -2.24, "lower_mark_eV": -5.8, "upper_mark_eV": -0.1}, "Y 4d": {"electrons_per_atom": 1.8, "centre_eV": -1.87, "lower_mark_eV": -5.9, "upper_mark_eV": -0.2}, "Al 3p": {"electrons_per_atom": 2.2, "centre_eV": -1.49, "lower_mark_eV": -2.3, "upper_mark_eV": -0.7}, "O 2p": {"electrons_per_atom": 4.7, "centre_eV": -5.78, "lower_mark_eV": -6.6, "upper_mark_eV": -4.9}}, "states_at_the_fermi_level_per_eV_per_atom": 0.69, "mean_states_per_eV_per_atom_in_ranges_from_the_fermi_level": {"−1.5 to 0 eV": 0.66, "−0.3 to 0 eV": 0.56, "0 to 0.3 eV": 0.67, "0 to 1.5 eV": 1.0}, "shares_at_the_fermi_level_percent": {"La 5d": 53, "Y 4d": 22, "Al 3p": 8, "La 4f": 7, "O 2p": 2, "the rest": 8}, "states_at_the_fermi_level_per_eV_per_atom_of_its_element": {"La 5d": 0.91, "La 4f": 0.12, "Y 4d": 0.77, "Al 3p": 0.28, "O 2p": 0.065}}, "ground_state": {"method": "r²SCAN", "program": "our DFT code", "energy_above_hull_meV_per_atom": 51, "magnetic_order": "none"}, "notes_on_the_results": {"notes": ["Within 1.5 eV of the Fermi level the density of states, per eV and atom and averaged over about 0.1 eV, is highest (1.49) at +1.10 eV. Within 1.5 eV of the Fermi level it is lowest (0.46) at −0.30 eV."]}, "run_times": {"this_property": ["Our DFT code, r²SCAN single point with density of states (5 atoms, 392 k-points, 2,366-point k-mesh for the density of states): 26 s on 4 vCPUs (AMD EPYC)."]}}